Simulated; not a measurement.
{"formula": "LaMg8", "space_group": "I4/mmm", "property": "plasma frequency and Fermi velocity", "method": {"name": "r²SCAN", "program": "The DFT code and BoltzTraP2 26.3.1", "known_error": "In our tests on 28 metals, its plasma frequencies missed the measured ones by 13% in the median and were mostly too high, most of all in the magnets Fe and FeSn, at 1.7 and 2.6 times the measured."}, "notes": ["BoltzTraP2 interpolated the bands from 692 irreducible k-points. The sums over the Fermi surface are at 300 K, without spin–orbit coupling. The plasma frequency is Drude's, unscreened. All electrons are taken to have one mean free path λ, which isn't calculated. Correlations that make electrons heavier are left out."], "structure": {"cell": {"a": 9.628, "c": 4.827}, "sites": [["La", "2a", 0, 0, 0], ["Mg", "8h", 0.3246, 0.3246, 0], ["Mg", "8i", 0.3421, 0, 0]], "relaxed_in": "r²SCAN", "starting_structure": "a calculated one from the Alexandria database"}, "values": {"plasma_frequency_eV": 4.08, "rms_fermi_velocity_1e5_m_per_s": 7.47, "resistivity_times_mean_free_path_1e-16_ohm_m2": 24.2, "lowest_plasma_frequency_eV": 3.48, "highest_plasma_frequency_eV": 5.08, "resistivity_times_mean_free_path_along_best_axis_1e-16_ohm_m2": 15.5, "resistivity_times_mean_free_path_along_worst_axis_1e-16_ohm_m2": 33.6}, "ground_state": {"method": "r²SCAN", "program": "dft", "energy_above_hull_meV_per_atom": 62, "magnetic_order": "none"}, "notes_on_the_results": {"notes": ["The plasma frequency is 3.48 eV in the ab plane and 5.08 along c, with a root mean square of 4.08. On their own k-mesh, these sums have 0.28 states per eV and atom at the Fermi level.", "The resistivity times λ is 33.6 × 10⁻¹⁶ Ω m² in the ab plane and 15.5 along c, with a harmonic mean of 24.2."]}, "run_times": {"this_property": ["r²SCAN single point with band energies (9 atoms, 192 k-points, bands at 42 k-points): 12 s on 4 vCPUs (AMD EPYC).", "r²SCAN single point with band energies, 6 runs (9 atoms, 192 k-points): from 7 s (bands at 110 k-points) to 16 s (bands at 320 k-points) on 16 vCPUs, summing to 63 s.", "BoltzTraP2, band interpolation and Boltzmann transport, 4 runs (9 atoms, 7 bands): from 6 s (42 irreducible k-points) to 10 s (240 irreducible k-points) on 4 vCPUs (AMD EPYC), summing to 34 s.", "Together these used 20 vCPU-minutes."]}}